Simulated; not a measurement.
{"formula": "BeCdSi2As4", "space_group": "I-4", "property": "Pockels effect", "method": {"name": "r²SCAN perturbation theory for χ⁽²⁾, the Raman tensors, the Born charges and the vibrations at Γ, in a clamped cell at 0 K and at low optical frequency", "program": "The DFT code, with our own scripts for combining those by Veithen, Gonze and Ghosez's formula", "known_error": "In our tests on three crystals whose gaps in r²SCAN are under 1.5 eV, CdSe's r was 0.9 times the measured one, GaAs's 1.4 times, and CuCl's had the wrong sign."}, "notes": ["r is in Voigt's notation, with x, y and z along a, b and c. Symmetry gives the entries that aren't listed, and all change sign in the inverted crystal.", "Each largest value is over all polarisations of the light and directions of the field. The field's sense, which isn't given, is the one that makes r positive, and its parts' signs follow that.", "A field E changes the refractive index n by −n³rE/2.", "The remaining notes are on the crystal's structure and ground state.", "The gap in r²SCAN is typically 20 to 30% too narrow, by our tests."], "values": {"largest_r_pm_per_V": 2.39, "largest_n3r_pm_per_V": 83.5, "largest_n3r_over_the_permittivity_along_the_field_pm_per_V": 6.76, "of_the_largest_r": {"light_polarised": "at θ = 56° from z and φ = 42° from x", "field": "at θ = 52° from z and φ = 41° from x", "electrons_part_pm_per_V": 2.87, "ions_part_pm_per_V": -0.49, "clamped_permittivity_along_the_field": 12.3, "vibrations_that_give_most": [{"frequency_cm-1": 440, "part_pm_per_V": -0.25, "kinetic_energy": "88% on Be"}, {"frequency_cm-1": 407, "part_pm_per_V": -0.09, "kinetic_energy": "80% on Si and 18% on As"}]}, "r_pm_per_V": {"r63": 2.11, "r41": 2.02, "r51": 0.24, "r13": 0.23}, "electrons_parts_pm_per_V": {"r63": 2.52, "r41": 2.44, "r51": 0.28, "r13": 0.29}, "ions_parts_pm_per_V": {"r63": -0.41, "r41": -0.42, "r51": -0.04, "r13": -0.06}, "refractive_indices_for_light_polarised": {"across c": 3.254, "along c": 3.307}}, "structure": {"cell": {"a": 5.594, "c": 10.926}, "sites": [["Be", "2a", 0, 0, 0], ["Cd", "2c", 0, 0.5, 0.25], ["Si", "2b", 0, 0, 0.5], ["Si", "2d", 0, 0.5, 0.75], ["As", "8g", 0.2263, 0.262, 0.8851]], "relaxed_in": "r²SCAN", "starting_structure": "a calculated one from the Open Quantum Materials Database"}, "ground_state": {"method": "r²SCAN", "program": "dft", "energy_above_hull_meV_per_atom": 44, "magnetic_order": "none"}, "notes_on_the_results": {"notes": ["The electrons' response keeps r²SCAN's own gap, which is about 1.4 eV on its k-mesh, though a mesh can miss the band edges. The cell is clamped, as above its acoustic resonances, so the part that a piezoelectric strain adds is left out.", "The product n³r is largest for about the same light and field as r.", "The ratio of n³r to the clamped permittivity along the field is largest for about the same light and field as r."]}, "run_times": {"this_property": ["r²SCAN DFPT Raman tensors and χ⁽²⁾ with their ground state (8 atoms, 4×4×4 k-mesh, 8×8×8 k-mesh for the density and further k-points of its own for the field's response): 5.5 min on 16 vCPUs (AMD EPYC).", "r²SCAN DFPT Γ-point phonons, permittivity and Born charges with their ground state (8 atoms, 5×5×5 k-mesh, further k-points of its own for the field's response): 35 s on 16 vCPUs (AMD EPYC).", "Together these used 98 vCPU-minutes."]}}